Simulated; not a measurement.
{"material": "amorphous SiO₂/largely crystalline HfO₂ with an oxide layer of 75% Ce and 25% Ac", "family": "dipole layers between amorphous silica and largely crystalline hafnia", "design": {"dopant": "Ac", "codopant": "Ce", "share": 75}, "added_cations_1e14_per_cm2": {"Ac": 1.81, "Ce": 5.44}, "method": "Learned potentials made this structure. NEP89 quenched the two films, and PET-MAD relaxed them, and then, with every mass set to 25 u, melted the middle of the stack at 5000 K, held it at 3200 K for 4.5 ps, cooled it to 1400 K in 9 ps and then to 100 K, and relaxed it. r²SCAN at 500 eV (PAW, Γ point, dipole correction) then relaxed it for up to 12 steps, towards 0.12 eV/Å. Atoms tagged 0 stayed where the potentials put them, and those tagged 2 moved as one body. The undoped stacks' and crystalline oxides' values were calculated beforehand in the DFT code, with the same PAW files. A threshold shift is the vacuum step of a blank, which is the same stack with a layer of HfO₂, less this stack's.", "check_against_measurements": "This method missed its check: for six elements, differences between mean shifts were 0.32 V off, where 0.25 was allowed and predicting no change gives 0.44. That supports a large change's direction, and not its size. The other quantities are unchecked. No measured shift was compared for Ac. No measured shift was compared for Ce.", "limits": "There is no silicon channel, gate metal or fixed charge, and the layer was put at the interface by hand. The potentials have no explicit long-range electrostatics. PET-MAD's energies favour large dipoles more than r²SCAN's do, so it probably exaggerates differences between layers. The slab's free faces can set its gap. The melt's height is fixed by an assumed volume for each oxide, which the added thickness mostly repeats.", "note": "This is one small glass. Its step scatters from glass to glass by 0.6 to 1.2 V, depending on the layer, so only the mean of many is a prediction. A state's shares are as the DFT code divides it among the atoms, and another division would give other shares.", "zero_of_the_shifts": "The blank only adds HfO₂ to HfO₂, which should shift nothing, yet its vacuum step lies 0.26 ± 0.05 V from that of the stack with no layer, for an unknown cause. So the zero of these shifts is unsure by about that much, and those from the blank were mostly more negative than the measured ones.", "threshold_shift_of_all_cells_V": {"mean": -0.595, "standard_error": 0.069, "cells": 121, "mean_from_the_stack_with_no_layer": -0.328}, "r2SCAN": {"vacuum_step_hafnia_less_silica_eV": -0.432, "slab_gap_eV": 1.075, "highest_filled_state_shares": {"O": 0.94, "Si": 0.0, "Hf": 0.04, "Ce": 0.0, "Ac": 0.01}, "lowest_empty_state_shares": {"O": 0.03, "Si": 0.0, "Hf": 0.0, "Ce": 0.97, "Ac": 0.0}, "threshold_shift_V": -1.157, "largest_force_left_eV_per_angstrom": 0.076, "dopants": {"Ac": {"effective_coordination_number": 6.07, "oxygen_bond_angstrom": 2.512, "share_of_its_oxygens_on_Si": 0.17, "share_of_its_oxygens_on_Hf": 0.83}, "Ce": {"effective_coordination_number": 4.46, "oxygen_bond_angstrom": 2.185, "share_of_its_oxygens_on_Si": 0.5, "share_of_its_oxygens_on_Hf": 0.46}}, "Si_O_Si_bridges": 41, "oxygens_on_one_Si": 14, "O_O_bonds": 0}, "structure_from_the_learned_potentials": {"cell_angstrom": [10.5, 10.5, 30.0], "elements": "O Si O O Si O O O O O O O Si Si O O Si Si O O Si O O O O O O Si Si O Si Si O Si Si Si O Si O O O Si Si O O O O O Si Si O O Si Si O O O O O O Si O O O O Si O O O O Si O O O O Hf O O Hf O O O O O O O Hf O O O O O O Hf O O O O Hf O O O Hf Hf O O Hf Hf O O O O O O O O Hf O Hf O Hf Hf O Hf O Hf O Hf O Hf Hf O Hf O O Hf O Hf Hf O O Hf O Hf O O Ce O O Ce O Ac O O O O Ce O O O O Ce O Ac Ce Ce O", "tags": "11101010001001110000010010011111101100010101111100010010000101001011001012222211221111222121212211221211112221111112122212222121211121212221121111111111111111111111111", "positions_angstrom": [[3.585, 8.218, 13.361], [1.767, 3.717, 13.565], [9.935, 6.304, 11.222], [10.174, 3.996, 5.453], [4.537, 3.1, 12.331], [6.128, 1.006, 5.931], [5.74, 1.434, 10.443], [4.032, 7.667, 8.554], [0.287, 7.834, 7.769], [8.171, 8.088, 8.119], [2.287, 2.594, 10.04], [9.475, 1.37, 5.844], [5.433, 10.312, 6.826], [3.0, 4.03, 9.796], [9.702, 8.588, 10.12], [3.49, 2.715, 18.909], [9.619, 8.668, 8.519], [2.504, 10.096, 7.087], [2.319, 4.42, 5.832], [2.261, 8.677, 6.285], [0.765, 8.012, 6.225], [4.181, 9.844, 10.515], [1.303, 0.606, 6.714], [10.314, 9.224, 5.614], [7.452, 7.068, 10.317], [5.412, 8.695, 6.508], [7.575, 3.194, 5.755], [2.38, 8.2, 12.3], [7.351, 9.455, 13.103], [4.282, 3.915, 10.902], [5.054, 0.35, 11.4], [9.197, 2.322, 10.476], [9.907, 3.743, 9.977], [4.936, 7.294, 7.25], [9.046, 4.571, 15.233], [0.956, 5.713, 11.507], [6.409, 2.52, 8.057], [6.594, 1.3, 9.119], [6.242, 6.45, 7.698], [1.981, 5.296, 10.266], [8.523, 5.543, 8.677], [8.86, 7.548, 11.065], [10.264, 0.127, 6.498], [8.129, 1.47, 9.577], [0.941, 4.325, 12.327], [3.419, 3.749, 13.361], [9.688, 3.46, 14.228], [8.374, 8.386, 12.368], [9.132, 2.937, 6.162], [0.816, 5.0, 6.086], [6.099, 10.469, 8.308], [2.638, 7.909, 10.7], [6.217, 2.586, 6.432], [9.75, 4.507, 8.551], [1.563, 9.596, 12.383], [9.269, 3.171, 7.766], [0.504, 5.069, 7.684], [4.152, 6.164, 6.374], [0.719, 6.55, 5.521], [4.065, 1.423, 12.198], [3.755, 4.588, 6.604], [6.429, 0.85, 16.891], [2.544, 9.824, 8.679], [3.454, 4.271, 8.168], [1.484, 6.842, 12.625], [7.463, 6.754, 8.69], [8.511, 2.716, 11.861], [6.087, 9.922, 12.179], [3.888, 0.28, 6.684], [4.923, 3.544, 6.106], [3.39, 8.763, 9.578], [9.679, 10.195, 7.961], [2.51, 2.603, 16.287], [2.548, 2.456, 22.527], [10.323, 2.448, 22.721], [3.953, 7.698, 23.017], [2.581, 0.699, 24.478], [7.832, 0.7, 24.478], [7.893, 2.438, 13.665], [3.592, 0.684, 20.856], [10.316, 5.945, 22.726], [7.826, 4.199, 24.492], [3.691, 7.546, 20.851], [8.938, 4.168, 20.797], [0.837, 5.911, 18.681], [1.13, 7.602, 20.586], [9.2, 4.195, 23.017], [2.577, 4.197, 24.487], [0.142, 0.693, 24.536], [6.364, 7.959, 20.212], [2.54, 5.942, 22.53], [5.428, 8.327, 17.212], [7.79, 5.942, 22.531], [10.198, 7.627, 19.03], [7.799, 2.458, 22.531], [10.323, 9.443, 22.718], [3.644, 4.27, 20.93], [8.919, 7.718, 20.815], [1.29, 2.447, 24.109], [7.829, 7.696, 24.482], [6.159, 2.621, 18.952], [5.388, 7.702, 24.547], [7.633, 9.499, 20.464], [10.105, 4.25, 19.078], [8.499, 1.729, 15.637], [3.56, 5.813, 18.74], [3.953, 4.199, 23.016], [6.541, 2.451, 24.114], [5.069, 9.447, 22.725], [3.468, 9.145, 18.877], [1.138, 0.768, 20.531], [9.559, 4.131, 16.771], [10.376, 0.5, 16.987], [8.82, 5.948, 18.903], [8.966, 0.73, 20.856], [0.138, 7.696, 24.542], [7.497, 5.99, 20.384], [5.392, 0.699, 24.539], [9.204, 7.694, 23.014], [5.386, 4.199, 24.546], [10.203, 0.701, 19.076], [3.958, 0.701, 23.013], [2.577, 7.696, 24.484], [6.536, 5.948, 24.117], [5.074, 2.452, 22.724], [4.936, 4.212, 19.332], [5.066, 5.95, 22.73], [4.784, 7.516, 18.979], [2.547, 9.446, 22.528], [2.231, 9.421, 20.424], [2.244, 5.925, 20.366], [10.155, 7.912, 16.926], [1.289, 9.443, 24.109], [6.082, 5.867, 18.914], [7.799, 9.446, 22.53], [2.236, 2.473, 20.409], [0.135, 4.194, 24.543], [9.21, 0.695, 23.012], [6.539, 9.448, 24.111], [1.091, 4.205, 20.55], [6.418, 4.217, 20.798], [1.285, 5.943, 24.113], [8.628, 9.57, 18.727], [7.497, 2.408, 20.461], [0.734, 2.508, 18.647], [6.804, 8.721, 14.442], [0.508, 2.248, 16.022], [0.711, 9.424, 19.007], [5.173, 3.922, 17.128], [3.479, 4.608, 16.227], [6.433, 0.558, 20.32], [4.686, 0.664, 18.513], [1.403, 2.127, 13.612], [5.979, 2.946, 13.013], [4.934, 5.807, 15.119], [10.344, 1.208, 10.723], [4.788, 7.759, 15.178], [9.401, 6.085, 14.878], [8.058, 0.334, 13.566], [1.527, 4.644, 14.898], [8.71, 2.425, 18.806], [0.76, 6.972, 15.437], [2.703, 6.925, 16.079], [8.2, 9.837, 16.296], [1.68, 1.109, 11.57], [7.211, 2.846, 16.98], [7.474, 4.121, 15.067]]}, "structure_after_r2SCAN": {"cell_angstrom": [10.5, 10.5, 30.0], "elements": "O Si O O Si O O O O O O O Si Si O O Si Si O O Si O O O O O O Si Si O Si Si O Si Si Si O Si O O O Si Si O O O O O Si Si O O Si Si O O O O O O Si O O O O Si O O O O Si O O O O Hf O O Hf O O O O O O O Hf O O O O O O Hf O O O O Hf O O O Hf Hf O O Hf Hf O O O O O O O O Hf O Hf O Hf Hf O Hf O Hf O Hf O Hf Hf O Hf O O Hf O Hf Hf O O Hf O Hf O O Ce O O Ce O Ac O O O O Ce O O O O Ce O Ac Ce Ce O", "tags": "11101010001001110000010010011111101100010101111100010010000101001011001012222211221111222121212211221211112221111112122212222121211121212221121111111111111111111111111", "positions_angstrom": [[3.594, 8.213, 13.233], [1.665, 3.628, 13.54], [9.929, 6.275, 11.189], [10.174, 3.996, 5.453], [4.465, 3.033, 12.322], [6.128, 1.006, 5.931], [5.697, 1.424, 10.418], [4.032, 7.667, 8.554], [0.287, 7.834, 7.769], [8.171, 8.088, 8.119], [2.264, 2.551, 10.0], [9.475, 1.37, 5.844], [5.433, 10.312, 6.826], [2.981, 3.989, 9.782], [9.702, 8.57, 10.118], [3.304, 2.612, 18.812], [9.619, 8.668, 8.519], [2.504, 10.096, 7.087], [2.319, 4.42, 5.832], [2.261, 8.677, 6.285], [0.765, 8.012, 6.225], [4.151, 9.793, 10.507], [1.303, 0.606, 6.714], [10.314, 9.224, 5.614], [7.441, 7.057, 10.31], [5.412, 8.695, 6.508], [7.575, 3.194, 5.755], [2.325, 8.161, 12.26], [7.314, 9.404, 13.036], [4.246, 3.86, 10.897], [5.026, 0.319, 11.361], [9.153, 2.333, 10.482], [9.897, 3.732, 9.973], [4.936, 7.294, 7.25], [8.963, 4.484, 15.163], [0.934, 5.661, 11.49], [6.409, 2.52, 8.057], [6.594, 1.3, 9.119], [6.242, 6.45, 7.698], [1.966, 5.25, 10.258], [8.523, 5.543, 8.677], [8.856, 7.517, 11.049], [10.264, 0.127, 6.498], [8.128, 1.448, 9.56], [0.874, 4.275, 12.301], [3.312, 3.649, 13.32], [9.606, 3.366, 14.165], [8.372, 8.345, 12.351], [9.132, 2.937, 6.162], [0.816, 5.0, 6.086], [6.099, 10.469, 8.308], [2.536, 7.901, 10.646], [6.217, 2.586, 6.432], [9.75, 4.507, 8.551], [1.486, 9.538, 12.387], [9.269, 3.171, 7.766], [0.504, 5.069, 7.684], [4.152, 6.164, 6.374], [0.719, 6.55, 5.521], [4.016, 1.351, 12.176], [3.755, 4.588, 6.604], [6.263, 0.791, 16.723], [2.544, 9.824, 8.679], [3.454, 4.271, 8.168], [1.482, 6.778, 12.607], [7.463, 6.754, 8.69], [8.374, 2.736, 11.808], [6.088, 9.885, 12.085], [3.888, 0.28, 6.684], [4.923, 3.544, 6.106], [3.356, 8.739, 9.569], [9.679, 10.195, 7.961], [2.385, 2.49, 16.195], [2.335, 2.31, 22.428], [10.109, 2.301, 22.622], [3.739, 7.551, 22.918], [2.367, 0.553, 24.379], [7.619, 0.553, 24.379], [7.819, 2.366, 13.623], [3.385, 0.547, 20.723], [10.103, 5.798, 22.627], [7.613, 4.052, 24.393], [3.506, 7.391, 20.736], [8.742, 4.025, 20.692], [0.67, 5.794, 18.571], [0.939, 7.459, 20.506], [8.986, 4.048, 22.918], [2.363, 4.05, 24.388], [-0.072, 0.546, 24.437], [6.18, 7.817, 20.104], [2.326, 5.796, 22.43], [5.283, 8.197, 17.104], [7.576, 5.796, 22.432], [10.012, 7.505, 18.984], [7.586, 2.312, 22.432], [10.109, 9.296, 22.619], [3.447, 4.137, 20.834], [8.722, 7.57, 20.723], [1.076, 2.301, 24.01], [7.616, 7.549, 24.383], [5.983, 2.483, 18.86], [5.174, 7.556, 24.448], [7.434, 9.355, 20.376], [9.941, 4.126, 18.998], [8.422, 1.642, 15.59], [3.387, 5.665, 18.611], [3.739, 4.052, 22.917], [6.328, 2.304, 24.015], [4.855, 9.301, 22.626], [3.298, 8.997, 18.775], [0.929, 0.638, 20.461], [9.509, 4.075, 16.685], [10.254, 0.362, 16.918], [8.645, 5.807, 18.807], [8.764, 0.589, 20.757], [-0.076, 7.549, 24.442], [7.317, 5.839, 20.29], [5.179, 0.552, 24.44], [8.991, 7.547, 22.915], [5.172, 4.052, 24.446], [10.03, 0.556, 19.014], [3.745, 0.554, 22.914], [2.364, 7.549, 24.385], [6.323, 5.801, 24.018], [4.86, 2.305, 22.625], [4.766, 4.066, 19.269], [4.852, 5.804, 22.631], [4.606, 7.377, 18.89], [2.333, 9.3, 22.429], [2.064, 9.293, 20.327], [2.063, 5.79, 20.266], [9.989, 7.794, 16.853], [1.075, 9.296, 24.01], [5.902, 5.719, 18.831], [7.585, 9.299, 22.43], [2.052, 2.333, 20.313], [-0.079, 4.048, 24.444], [8.996, 0.548, 22.912], [6.326, 9.301, 24.012], [0.902, 4.075, 20.451], [6.229, 4.065, 20.721], [1.072, 5.796, 24.014], [8.487, 9.416, 18.655], [7.316, 2.256, 20.362], [0.565, 2.369, 18.546], [6.706, 8.659, 14.341], [0.364, 2.133, 16.006], [0.548, 9.285, 18.929], [5.051, 3.789, 17.044], [3.352, 4.51, 16.224], [6.248, 0.404, 20.171], [4.484, 0.554, 18.352], [1.309, 2.037, 13.55], [5.889, 2.866, 13.024], [4.767, 5.663, 15.05], [10.29, 1.225, 10.794], [4.708, 7.648, 15.079], [9.308, 5.991, 14.75], [8.034, 0.272, 13.495], [1.415, 4.548, 14.87], [8.546, 2.3, 18.696], [0.64, 6.829, 15.46], [2.622, 6.885, 15.99], [8.072, 9.73, 16.227], [1.653, 1.039, 11.531], [7.076, 2.742, 16.917], [7.393, 4.046, 15.021]]}, "run_times": ["melt and quench of 2 cells with the learned potential PET-MAD, 64 runs (167 atoms): 2,176 to 5,663 s each on 4 vCPUs (AMD EPYC, Intel Xeon).", "r²SCAN relaxation, 126 runs (167 atoms): 623 to 8,731 s each on 16 vCPUs (AMD EPYC, Intel Xeon).", "HSE06 single point, 4 runs (167 atoms): 1,169 to 1,828 s each on 16 vCPUs (AMD EPYC, Intel Xeon).", "r²SCAN relaxation, with no result as it passed its time limit: 21,604 s on 16 vCPUs (Intel Xeon)."]}